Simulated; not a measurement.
{"material": "amorphous Al₅₅La₂₉Nb₁₆ oxide", "nominal_atomic_percent": {"Al": 20.68, "La": 10.9, "Nb": 6.02, "O": 62.41}, "how_its_cells_were_made": "The learned potential PET-MAD-S 1.6 cooled 6 melts of about 101 atoms (starting temperature 3600 to 3900 K) at 78 to 86 K/ps, with its pressure corrected to DFT's, to 45% of their starting temperature, and then to 300 K in a few ps. VASP, in r²SCAN+rVV10 without spin, then relaxed each glass's atoms and volume at 0 K. Springs kept the hot anions from pairing. So fast a quench leaves more disorder than a real glass has, and the composition may really crystallise or unmix.", "cell": "Number 3 of 6. One cell's values scatter about the glass's.", "atoms_in_the_cell": {"Al": 21, "La": 11, "Nb": 6, "O": 63}, "structure": {"method": "A learned potential's quench, last relaxed in r²SCAN+rVV10 by our DFT code.", "cubic_cell_side_angstrom": 11.152, "positions_angstrom": {"Al": [[9.11, 2.08, 6.98], [0.5, 1.31, 0.87], [9.13, 9.12, 4.91], [10.75, 9.92, 2.51], [3.36, 10.58, 10.76], [4.93, 4.68, 8.55], [8.74, 7.43, 10.44], [10.84, 1.07, 8.92], [2.25, 1.78, 3.61], [7.63, 6.72, 5.12], [6.02, 0.12, 2.46], [0.18, 7.66, 6.54], [3.55, 5.36, 0.07], [3.5, 6.55, 2.78], [8.13, 0.34, 4.28], [0.65, 7.03, 3.39], [8.97, 7.47, 2.2], [8.08, 10.06, 0.82], [6.79, 7.1, 7.82], [5.18, 10.28, 8.24], [3.4, 2.32, 1.34]], "La": [[6.04, 1.37, 10.2], [5.76, 3.66, 2.78], [5.54, 1.79, 6.58], [5.68, 7.98, 10.88], [2.58, 2.36, 9.03], [0.62, 0.02, 5.95], [1.09, 4.45, 6.06], [8.21, 4.13, 9.09], [0.17, 4.57, 1.43], [8.51, 9.81, 8.07], [5.42, 9.36, 4.93]], "Nb": [[0.62, 5.81, 9.41], [0.77, 9.04, 9.24], [2.72, 9.73, 2.71], [9.15, 3.64, 4.53], [8.38, 1.93, 1.28], [4.77, 5.32, 5.63]], "O": [[7.93, 9.04, 10.47], [9.92, 3.61, 6.31], [8.44, 7.8, 3.91], [4.4, 10.56, 2.96], [4.57, 10.4, 6.56], [1.66, 2.28, 1.87], [10.28, 5.2, 10.4], [6.74, 0.07, 8.25], [0.85, 8.76, 3.04], [0.02, 6.33, 7.64], [9.98, 10.42, 4.04], [8.1, 3.02, 2.93], [10.43, 6.56, 2.39], [7.99, 5.12, 4.61], [1.68, 7.41, 9.76], [8.89, 1.72, 5.06], [4.4, 5.8, 9.77], [5.89, 3.45, 9.28], [8.07, 7.38, 6.66], [5.46, 3.64, 5.08], [7.78, 10.08, 5.41], [10.32, 7.84, 9.74], [5.88, 6.97, 5.18], [9.41, 9.13, 1.65], [8.27, 0.48, 11.14], [5.97, 8.58, 8.18], [10.2, 8.93, 6.23], [0.46, 6.77, 5.09], [1.55, 2.34, 5.07], [3.55, 1.11, 0.09], [6.43, 9.8, 1.45], [3.86, 2.2, 3.04], [10.57, 10.46, 9.28], [4.0, 3.81, 7.32], [0.57, 10.88, 1.48], [4.55, 5.47, 3.63], [7.76, 3.19, 0.1], [4.32, 0.95, 8.51], [1.81, 5.06, 10.98], [4.07, 3.81, 0.78], [8.06, 6.88, 0.86], [10.24, 2.26, 1.35], [7.61, 6.61, 9.33], [3.07, 5.84, 5.83], [1.98, 0.02, 3.81], [4.15, 6.64, 1.15], [5.87, 5.66, 7.39], [7.5, 2.75, 7.18], [0.66, 1.64, 10.35], [1.06, 1.28, 7.76], [2.03, 10.28, 9.72], [6.32, 0.58, 4.2], [8.14, 0.25, 2.47], [9.62, 2.34, 8.75], [1.33, 4.34, 8.46], [1.2, 8.9, 7.41], [4.82, 10.02, 10.01], [10.72, 4.08, 3.76], [1.85, 5.96, 2.72], [6.1, 1.59, 1.48], [3.43, 8.18, 3.56], [9.79, 0.46, 7.13], [3.05, 9.46, 0.92]]}}, "density": {"method": "The volume that VASP's r²SCAN+rVV10 gave after the learned potential's quench.", "known_error": "It was 4% from the measured density (root mean square) in 45 oxide glasses and dense films.", "g_per_cm3": 4.38}, "thermal_conductivity": {"method": "Calculated by the harmonic theory of Allen and Feldman, in r²SCAN+rVV10 without spin, by our plane-wave PAW DFT code. That relaxed the cell's atoms again at its volume, to 0.003 eV/Å, and found its force constants by perturbation theory, at 500 eV and Γ. They were interpolated to 4×4×4 wavevectors, with the long-ranged forces of the Born charges. A mode's diffusivity sums its couplings to the others by the heat flux, and we gave that sum's delta function a Gaussian's standard deviation of 1.2 meV, which is four spacings of the lower half of the modes. The modes have Bose–Einstein statistics, and the structure is frozen at every temperature. Anharmonicity, the long free paths of sound waves, any electrons' heat and a film's interfaces are left out.", "known_error": "It usually reads low, and it failed its check on films. For about 55 bulk oxide glasses at room temperature, it gave a median 0.8 of the measured value, and 0.65 to 1.1 for eight in ten. About a quarter of those were measured as diffusivities, which we multiplied by our own heat capacities. For 19 oxide and nitride films the median was 0.8 too, but that range was 0.5 to 1.6, and it predicted the changes between one laboratory's films no better than assuming none. In–Zn and In–Ga–Zn oxides read 0.45 to 0.75, and no oxide of Hf or Zr could be checked. Other temperatures are nearly unchecked, and the cold values can be much lower still, as Si₃N₄'s was at 100 K.", "cautions": ["Some of these results are doubtful; see the notes after them."], "at_300_k_w_per_m_k": 0.842, "along_x_y_and_z_at_300_k_w_per_m_k": [0.802, 0.827, 0.896], "by_temperature_w_per_m_k": {"100 K": 0.431, "150 K": 0.59, "200 K": 0.702, "250 K": 0.783, "300 K": 0.842, "400 K": 0.917, "500 K": 0.96, "600 K": 0.987}, "notes_on_the_results": {"cautions": ["In this cell, some interpolated modes away from Γ are imaginary, and are left out."]}}, "dielectric_response": {"method": "Perturbation theory in r²SCAN+rVV10 by our DFT code, on a shifted 2×2×2 mesh, with the ions' part from the harmonic modes at Γ. One soft mode can dominate that part in a cell.", "known_error": "These weren't themselves checked against measurements. In 356 oxide cells both constants were a median 2% above those of a method in VASP, whose static constant erred by about 25% against measured oxides. That one was 1.6 to 1.8 times too high for five of nine films with much La or Zr, and only 0.4 to 0.6 of the four highest measured constants, those of Nb₂O₅, SrTa₂O₆, LaLuO₃ and a bismuth borate.", "electronic_dielectric_constant": 3.46, "static_dielectric_constant": 16.4, "mean_born_charges_e": {"Al": 2.77, "La": 4.09, "Nb": 5.13, "O": -2.13}}, "run_times": ["r²SCAN+rVV10 relaxation, perturbation theory with a field and Allen–Feldman sums in our DFT code (101 atoms): 503 s on 16 vCPUs (AMD EPYC)."]}